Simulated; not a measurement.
{"reaction": "[Mn(C₂H₃N₃)(H₂O)₅]²⁺ + C₂H₃N₃ ⇌ [Mn(C₂H₃N₃)₂(H₂O)₄]²⁺ + H₂O", "what": "Binding of C₂H₃N₃, to give Mn(II) with 2 × 1,2,4-triazole, at a net charge of +2", "ligand": {"name": "1,2,4-triazole", "as_a_neutral_molecule": "C₂H₃N₃", "SMILES_without_its_movable_protons,_and_with_its_donors_numbered": "c1[n:3]c[n-:1][n:2]1"}, "about": "An equilibrium in water at 25 °C and infinite dilution, of the sort that decides what wet etches, cleans and polishes dissolve and keep in solution. A complex here has one central atom, and is given in its lowest form found, with whatever number of bound waters that has. Ions and ligands are crossed to fill series, so many of these species would really precipitate, polymerise or react further, or form too slowly to be seen, and none of that is considered.", "series": ["Binding of C₂H₃N₃, to give M(II) with 2 × 1,2,4-triazole, at a net charge of +2", "Binding of L, with a charge of 0, to give Mn(II) with 2 × L, at a net charge of +2", "Binding of C₂H₃N₃, to give Mn(II) with n × 1,2,4-triazole, at a net charge of +2"], "method": {"solvent": "There are two models of the water, both inside a continuum. The fuller one gives each solute 12 explicit outer waters, beyond any that are bound to its centre. The other has no outer waters. The continuum has no hydrogen bonds, and hydrates small or highly charged ions too weakly, so without outer waters a reaction that neutralises charge is often too favourable by many powers of ten.", "structures": "The learned potential OrbMol-v2, with a cheap continuum and corrections from DFT, searched the number of bound waters, the donors, the protons' places, the shape and the conformation. The lowest forms were then relaxed in B3LYP-D4 by PySCF, in C-PCM water with SMD's radii, with def2-SVP on H to F, def2-TZVP on heavier atoms (less the main groups' f functions), and diffuse functions on N, chalcogens and halogens. They were ranked by their free energy in ωB97M-V, the main method, less 8 kJ/mol for each bound water, which is our estimate of its gain from outer waters. The lowest was given outer waters, as were any close second and any likely form with one or two more bound waters, which may last only among outer ones. The lowest of those was then taken, by that method and the potential's vibrations, or by DFT's own where those were in doubt. It's used in every method. The model with no outer waters uses the form from which that cluster was begun, which needn't be its own lowest. Except under its clusters, a species is described below as it is with no outer waters.", "outer_waters": "The learned potential searched about 250 arrangements of the outer waters on that form, and B3LYP-D4 relaxed the whole of the likeliest cluster in which the solute keeps its protons and ligands. Its vibrations are from one-sided differences of DFT's forces, less the potential's estimate of their anharmonic error. A solute X has the chemical potential of X(H₂O)₁₂, less that of (H₂O)₁₂ at a twelfth of the liquid's concentration. One minimum so stands for the liquid's many arrangements. Bound waters may come off as it relaxes, which leaves more than 12 outer ones, and those further ones are subtracted at water's own chemical potential. The solute's conformation isn't searched again among the waters, so it may keep an inner hydrogen bond that they would really open. A free ligand, or an ion with only water's ligands, usually has the mean of two or three independent searches. Any CCSD(T) value with outer waters is ωB97M-V's, plus what CCSD(T) changes in the reaction without them, in which each proton is for this counted as H₃O⁺ less H₂O. There is none if a species has another form among the waters.", "free_energies": "All methods share the terms for nuclear motion: a rigid rotor with B3LYP-D4's unscaled harmonic vibrations, from differences of its forces, with Grimme's free-rotor entropy for modes under about 100 cm⁻¹. Small imaginary wavenumbers, which waters' nearly free turns often give, count as real. The terms include the spin's multiplicity and the symmetry number, which for a complex and its clusters is that of its donors on the nearest ideal polyhedron, halved if it's chiral and its ligand isn't. A linear complex has the whole molecule's, if that is larger. Other forms, conformers and orbital degeneracy aren't counted. Solutes are at 1 mol/L, and water is the pure liquid.", "energies": "Final energies are single points by PySCF, in the def2-TZVPD basis with density fitting, in SMD's continuum of water at 25 °C, with SMD18's radii for Br and I and at least 2 Å for each metal. Elements past Kr have def2's scalar-relativistic core potentials, and there is no other relativity, no spin–orbit coupling and no counterpoise correction. The second continuum is C-PCM, with 1.2 times the van der Waals radii (1.32 Å for H, and at least 2.4 Å for metals) and no surface tensions. The values in a vacuum are on the same structures. There most ions with two or more negative charges don't bind their last electrons, which only the basis holds in. Open shells are unrestricted. Several fillings of the centre's open shell were tried where its levels lie close.", "water": "With outer waters, a water molecule's chemical potential is the step from (H₂O)₁₂ to (H₂O)₁₃, by the means of about 16 searches of each. Without them, it's that of one molecule in the continuum, at 55.34 mol/L.", "properties": "Charges, spins and Wiberg's bond orders are of ωB97M-V's orbitals in SMD, in intrinsic atomic orbitals that are built on the free atoms' Hartree–Fock orbitals. The frontier levels are that calculation's too, where the lowest empty one is often a diffuse state, and the dipole is about the centre of mass.", "tests": "Of 464 species that were searched again with twice the starts, 13 came out over 14 kJ/mol lower with outer waters, which is 2.5 powers of ten in a constant, and 13 as much higher. The largest fall was 25 kJ/mol. Of 925 searches of outer waters on ions that had several, 1 ended over 25 kJ/mol above their middle one, or the lower of two. Such a stray is left out, but wouldn't be noticed in a complex with a ligand, which nearly always has only one. In 189 reactions with no outer waters, ωB97M-V/def2-QZVPPD was 2.9 kJ/mol from the main method on average (4.2% of their free energies' mean size). In 189 reactions with no outer waters, ωB97M-V by Psi4 was 0.9 kJ/mol from the main method on average (1.3% of their free energies' mean size).", "runs": "The runs below include those on rival forms, whose warnings needn't apply to the forms that are used."}, "results": [{"model": "with 12 outer waters", "equation": "[Mn(C₂H₃N₃)(H₂O)₅]²⁺ + C₂H₃N₃ ⇌ [Mn(C₂H₃N₃)₂(H₂O)₄]²⁺ + H₂O", "known_error": "Against 553 binding constants that were measured, or follow from measured constants, ωB97M-V's values with 12 outer waters were 2.5 powers of ten off on average (50% of their mean size), with a mean error of +1.8. The other methods' average misses were: PBE0-D3(BJ) 3.3, r²SCAN-D4 2.9, CCSD(T) 2.5 (on 131). Between like-charged cases that differ only in the ion or the ligand, the 2741 changes were off by 67% of their measured mean size, and 92% of the 1754 of a power of ten or more had the right sign. Within one oxidation state, the 2708 changes were off by 67% of their measured mean size, and 92% of the 1736 of a power of ten or more had the right sign. The check of ωB97M-V, whose marks were 2 powers of ten, 50% and 85%, was missed. For the 270 with a ligand that we class, like this one, as binding by one donor, the mean error was +0.3, with a standard deviation of 1.9. For the 78 with this case's charges, the mean error was +2.4, with a standard deviation of 1.8. For the 22 with this ion, the mean error was +1.9, with a standard deviation of 3.3. Too few have this ligand to give an error for those.", "scatter": "Independent searches of one solute's outer waters scatter by about 6 kJ/mol, which here is a standard deviation of about 1.5 in the value.", "log₁₀ K of binding": {"ωB97M-V": 1.0, "PBE0-D3(BJ)": -0.2, "r²SCAN-D4": 0.2}, "agreement": "The 3 methods differ in sign, and span 1.2, or 120% of ωB97M-V's value. They share the structures and the model of the water, whose errors aren't in that spread."}, {"model": "with no outer waters", "equation": "[Mn(C₂H₃N₃)(H₂O)₅]²⁺ + C₂H₃N₃ ⇌ [Mn(C₂H₃N₃)₂(H₂O)₄]²⁺ + H₂O", "known_error": "Against 553 binding constants that were measured, or follow from measured constants, ωB97M-V's values with no outer waters were 9.3 powers of ten off on average (185% of their mean size), with a mean error of +9.3. The other methods' average misses were: PBE0-D3(BJ) 10.0, r²SCAN-D4 10.1, LC-ωPBE-D3(BJ) 10.4, CCSD(T) 9.1 (on 188). Between like-charged cases that differ only in the ion or the ligand, the 2741 changes were off by 121% of their measured mean size, and 93% of the 1754 of a power of ten or more had the right sign. Within one oxidation state, the 2708 changes were off by 120% of their measured mean size, and 93% of the 1736 of a power of ten or more had the right sign. The check of ωB97M-V, whose marks were 2 powers of ten, 50% and 85%, was missed. For the 270 with a ligand that we class, like this one, as binding by one donor, the mean error was +6.9, with a standard deviation of 5.1. For the 78 with this case's charges, the mean error was +4.3, with a standard deviation of 3.5. For the 22 with this ion, the mean error was +7.7, with a standard deviation of 5.3. Too few have this ligand to give an error for those.", "log₁₀ K of binding": {"ωB97M-V": -0.2, "PBE0-D3(BJ)": 0.1, "r²SCAN-D4": -0.5, "LC-ωPBE-D3(BJ)": 0.7}, "agreement": "The 4 methods differ in sign, and span 1.2. They share the structures and the model of the water, whose errors aren't in that spread.", "in_another_continuum": {"ωB97M-V in C-PCM": 1.1}}], "free_energy's_parts_kJ_per_mol": {"ωB97M-V energy in a vacuum": -58.4, "ωB97M-V SMD solvation": 39.6, "B3LYP-D4 nuclear motion, with spin and symmetry": 19.9, "total with no outer waters": 1.1, "ωB97M-V change to the model with outer waters": -6.7, "total with 12 outer waters": -5.6}, "species": [{"species": "[Mn(C₂H₃N₃)(H₂O)₅]²⁺", "spin": "sextet", "spins_tried": ["sextet"], "ωB97M-V_⟨S²⟩": 8.752, "coordination_number": 6, "shape": "octahedral", "opposite_each_other": ["H₂O and H₂O", "H₂O and H₂O", "H₂O and ring N (like atom 1) of C₂H₃N₃"], "bonds_to_the_centre": [{"donor": "ring N (like atom 1) of C₂H₃N₃", "B3LYP-D4_lengths_Å": [2.209], "ωB97M-V_bond_orders": [0.19]}, {"donor": "H₂O", "B3LYP-D4_lengths_Å": [2.211, 2.214, 2.227, 2.233, 2.246], "ωB97M-V_bond_orders": [0.15, 0.15, 0.14, 0.14, 0.14]}], "ωB97M-V_charges_e": {"Mn": 1.46, "C₂H₃N₃": 0.17, "H₂O, on average": 0.07}, "ωB97M-V_spin_on_the_centre": 4.81, "the_ligands'_movable_protons_are_on": {"ring N (like atom 3)": 1}, "most_positive_proton": {"on": "O", "ωB97M-V_charge_e": 0.435, "B3LYP-D4_bond_length_Å": 0.971}, "ωB97M-V_levels_eV": {"highest filled": -9.607, "lowest empty": 0.39}, "ωB97M-V_dipole_D": 4.3, "ωB97M-V_SMD_solvation_energy_kJ_per_mol": -794.1, "B3LYP-D4_zero_point_energy_kJ_per_mol": 476.3, "symmetry_number": 4, "searched": {"relaxations by the learned potential": 528, "constitutions ranked by DFT": 55, "forms that DFT began to relax": 10}, "other_forms": [{"form": "[Mn(C₂H₃N₃)(H₂O)₆]²⁺", "spin": "sextet", "shape": "pentagonal bipyramidal", "donors": {"ring N (like atom 1) of C₂H₃N₃": 1, "H₂O": 6}, "the_ligands'_movable_protons_are_on": {"ring N (like atom 3)": 1}, "free_energy_above_it_with_no_outer_waters_kJ_per_mol": {"ωB97M-V": 22.6, "PBE0-D3(BJ)": 26.8, "r²SCAN-D4": 20.7, "LC-ωPBE-D3(BJ)": 28.9}}, {"form": "[Mn(C₂H₃N₃)(H₂O)₄]²⁺", "spin": "sextet", "shape": "trigonal bipyramidal", "donors": {"ring N (like atom 1) of C₂H₃N₃": 1, "H₂O": 4}, "the_ligands'_movable_protons_are_on": {"ring N (like atom 3)": 1}, "free_energy_above_it_with_no_outer_waters_kJ_per_mol": {"ωB97M-V": 17.1, "PBE0-D3(BJ)": 13.4, "r²SCAN-D4": 17.1, "LC-ωPBE-D3(BJ)": 11.8}}], "its_clusters_with_outer_waters": [{"hydrogen_bonds_given_to_the_outer_waters": 10, "hydrogen_bonds_taken_from_them": 4, "ωB97M-V_charge_on_them_e": 0.52, "B3LYP-D4_bonds_to_the_centre_Å": {"ring N (like atom 1) of C₂H₃N₃": [2.246], "H₂O": [2.201, 2.213, 2.233, 2.252, 2.281]}, "ωB97M-V_chemical_potential_less_that_with_no_outer_waters_kJ_per_mol": -19.1}]}, {"species": "C₂H₃N₃", "spin": "singlet", "the_ligands'_movable_protons_are_on": {"ring N (like atom 1)": 1}, "most_positive_proton": {"on": "N", "ωB97M-V_charge_e": 0.378, "B3LYP-D4_bond_length_Å": 1.02}, "ωB97M-V_most_negative_donor's_charge_e": -0.51, "ωB97M-V_levels_eV": {"highest filled": -10.079, "lowest empty": 1.347}, "ωB97M-V_dipole_D": 4.02, "ωB97M-V_SMD_solvation_energy_kJ_per_mol": -46.5, "B3LYP-D4_zero_point_energy_kJ_per_mol": 157.5, "symmetry_number": 1, "searched": {"relaxations by the learned potential": 132, "constitutions ranked by DFT": 2, "forms that DFT began to relax": 2}, "its_clusters_with_outer_waters": [{"hydrogen_bonds_given_to_the_outer_waters": 1, "hydrogen_bonds_taken_from_them": 3, "ωB97M-V_charge_on_them_e": -0.1, "ωB97M-V_chemical_potential_less_that_with_no_outer_waters_kJ_per_mol": 20.5}, {"hydrogen_bonds_given_to_the_outer_waters": 1, "hydrogen_bonds_taken_from_them": 3, "ωB97M-V_charge_on_them_e": -0.1, "ωB97M-V_chemical_potential_less_that_with_no_outer_waters_kJ_per_mol": 21.4}, {"hydrogen_bonds_given_to_the_outer_waters": 1, "hydrogen_bonds_taken_from_them": 2, "ωB97M-V_charge_on_them_e": -0.1, "ωB97M-V_chemical_potential_less_that_with_no_outer_waters_kJ_per_mol": 20.8}]}, {"species": "[Mn(C₂H₃N₃)₂(H₂O)₄]²⁺", "spin": "sextet", "spins_tried": ["sextet"], "ωB97M-V_⟨S²⟩": 8.752, "coordination_number": 6, "shape": "octahedral", "opposite_each_other": ["H₂O and H₂O", "H₂O and ring N (like atom 1) of C₂H₃N₃", "H₂O and ring N (like atom 3) of C₂H₃N₃"], "bonds_to_the_centre": [{"donor": "ring N (like atom 3) of C₂H₃N₃", "B3LYP-D4_lengths_Å": [2.212], "ωB97M-V_bond_orders": [0.19]}, {"donor": "ring N (like atom 1) of C₂H₃N₃", "B3LYP-D4_lengths_Å": [2.224], "ωB97M-V_bond_orders": [0.18]}, {"donor": "H₂O", "B3LYP-D4_lengths_Å": [2.224, 2.227, 2.252, 2.262], "ωB97M-V_bond_orders": [0.14, 0.15, 0.14, 0.14]}], "ωB97M-V_charges_e": {"Mn": 1.45, "C₂H₃N₃, on average": 0.14, "H₂O, on average": 0.07}, "ωB97M-V_spin_on_the_centre": 4.8, "the_ligands'_movable_protons_are_on": {"ring N (like atom 1)": 1, "ring N (like atom 3)": 1}, "most_positive_proton": {"on": "O", "ωB97M-V_charge_e": 0.434, "B3LYP-D4_bond_length_Å": 0.971}, "ωB97M-V_levels_eV": {"highest filled": -9.445, "lowest empty": 0.443}, "ωB97M-V_dipole_D": 10.22, "ωB97M-V_SMD_solvation_energy_kJ_per_mol": -770.2, "B3LYP-D4_zero_point_energy_kJ_per_mol": 576.0, "symmetry_number": 1, "searched": {"relaxations by the learned potential": 264, "constitutions ranked by DFT": 32, "forms that DFT began to relax": 9}, "other_forms": [{"form": "[Mn(C₂H₃N₃)₂(H₂O)₄]²⁺", "spin": "sextet", "shape": "octahedral", "donors": {"ring N (like atom 1) of C₂H₃N₃": 2, "H₂O": 4}, "the_ligands'_movable_protons_are_on": {"ring N (like atom 3)": 2}, "free_energy_above_it_with_no_outer_waters_kJ_per_mol": {"ωB97M-V": 8.3, "PBE0-D3(BJ)": 7.6, "r²SCAN-D4": 6.5, "LC-ωPBE-D3(BJ)": 9.1}}, {"form": "[Mn(C₂H₃N₃)₂(H₂O)₃]²⁺", "spin": "sextet", "shape": "trigonal bipyramidal", "donors": {"ring N (like atom 1) of C₂H₃N₃": 2, "H₂O": 3}, "the_ligands'_movable_protons_are_on": {"ring N (like atom 3)": 2}, "free_energy_above_it_with_no_outer_waters_kJ_per_mol": {"ωB97M-V": 19.8, "PBE0-D3(BJ)": 14.7, "r²SCAN-D4": 17.0, "LC-ωPBE-D3(BJ)": 14.7}}], "B3LYP-D4_harmonic_wavenumbers_cm⁻¹": "70i 18 30 38 49 53 59 71 80 90 102 113 124 129 136 143 158 176 181 190 246 265 274 287 307 314 329 341 460 475 489 496 628 645 673 692 697 702 772 880 904 905 911 980 987 990 1011 1068 1088 1121 1144 1161 1196 1229 1290 1333 1344 1422 1437 1506 1542 1567 1571 1572 1576 1582 1583 3277 3286 3288 3292 3430 3579 3583 3752 3754 3756 3802 3830 3830 3835", "B3LYP-D4_atoms_Å": "Mn 0.000 0.000 0.000; C 1.621 0.520 -2.748; N 1.485 -0.241 -1.622; C 2.445 -1.158 -1.731; N 3.112 -0.943 -2.868; N 2.605 0.119 -3.531; H 0.987 1.373 -2.981; H 2.671 -1.958 -1.029; C -2.170 2.878 -2.269; N -1.343 3.799 -1.705; C -0.534 3.117 -0.862; N -0.854 1.842 -0.908; N -1.888 1.687 -1.798; H -2.942 3.116 -2.998; H 0.250 3.563 -0.254; O 1.510 1.077 1.227; O 0.520 -1.979 0.879; O -1.379 0.281 1.758; O -1.622 -0.984 -1.232; H 3.902 -1.470 -3.242; H -1.333 4.804 -1.882; H 2.444 0.842 1.109; H 1.372 1.128 2.187; H 0.651 -2.023 1.840; H -0.063 -2.725 0.664; H -1.688 -0.526 2.201; H -2.181 0.801 1.589; H -2.323 -1.442 -0.742; H -2.049 -0.195 -1.642", "forms_compared_with_outer_waters": {"about": "Each is from its own search, and as DFT left it. Their free energies are by ωB97M-V and the learned potential's vibrations, and are unsure by about 10 kJ/mol. ", "forms": [{"form": "[Mn(C₂H₃N₃)₂(H₂O)₄]²⁺", "spin": "sextet", "shape": "octahedral", "donors": {"ring N (like atom 3) of C₂H₃N₃": 1, "ring N (like atom 1) of C₂H₃N₃": 1, "H₂O": 4}, "the_ligands'_movable_protons_are_on": {"ring N (like atom 1)": 1, "ring N (like atom 3)": 1}, "free_energy_kJ_per_mol": 0}, {"form": "[Mn(C₂H₃N₃)₂(H₂O)₄]²⁺", "spin": "sextet", "shape": "octahedral", "donors": {"ring N (like atom 1) of C₂H₃N₃": 2, "H₂O": 4}, "the_ligands'_movable_protons_are_on": {"ring N (like atom 3)": 2}, "free_energy_kJ_per_mol": 11}]}, "its_clusters_with_outer_waters": [{"hydrogen_bonds_given_to_the_outer_waters": 9, "hydrogen_bonds_taken_from_them": 4, "ωB97M-V_charge_on_them_e": 0.46, "B3LYP-D4_bonds_to_the_centre_Å": {"ring N (like atom 3) of C₂H₃N₃": [2.228], "ring N (like atom 1) of C₂H₃N₃": [2.238], "H₂O": [2.215, 2.236, 2.266, 2.27]}, "ωB97M-V_chemical_potential_less_that_with_no_outer_waters_kJ_per_mol": -14.0}], "the_first_cluster's_B3LYP-D4_atoms_Å": "Mn 0.000 0.000 0.000; C 1.927 0.932 -2.466; N 1.545 -0.053 -1.604; C 2.271 -1.107 -1.980; N 3.042 -0.759 -3.012; N 2.839 0.538 -3.337; H 1.525 1.943 -2.444; H 2.255 -2.099 -1.536; C -2.465 2.689 -2.253; N -1.642 3.659 -1.781; C -0.775 3.036 -0.951; N -1.053 1.749 -0.917; N -2.127 1.525 -1.743; H -3.284 2.867 -2.947; H 0.025 3.530 -0.406; O 1.257 1.324 1.292; O 0.998 -1.740 0.939; O -1.678 -0.088 1.520; O -1.317 -1.204 -1.404; H 3.724 -1.346 -3.537; H -1.674 4.679 -2.009; H 2.137 0.882 1.349; H 0.887 1.286 2.206; H 0.811 -1.873 1.900; H 0.958 -2.634 0.503; H -1.814 -0.990 1.895; H -2.538 0.116 1.078; H -2.005 -1.720 -0.897; H -1.811 -0.505 -1.877; O -3.114 -2.658 -0.056; H -2.701 -2.799 0.821; H -3.020 -3.507 -0.553; O -0.394 -3.465 -2.588; H 0.008 -3.406 -3.468; H -0.666 -2.548 -2.336; O 3.431 -0.387 1.202; H 3.844 -0.617 2.048; H 2.701 -1.038 1.088; O -1.986 -2.648 2.550; H -1.135 -2.541 3.038; H -2.671 -2.717 3.233; O 0.409 -1.858 3.597; H 0.289 -0.892 3.780; H 1.016 -2.200 4.269; O -2.656 -4.813 -1.702; H -1.835 -4.447 -2.106; H -2.381 -5.642 -1.282; O -0.114 0.816 3.603; H -0.890 0.688 3.016; H -0.402 1.393 4.350; O -0.785 2.401 5.753; H -0.861 3.343 5.531; H -1.637 2.178 6.160; O 4.895 -2.264 -4.475; H 4.518 -3.042 -4.916; H 5.628 -2.615 -3.946; O -1.779 6.358 -2.423; H -0.975 6.705 -2.843; H -1.921 6.936 -1.656; O -3.998 0.099 0.034; H -3.920 -0.864 -0.117; H -3.534 0.506 -0.726; O 0.966 -4.121 -0.305; H 0.514 -3.957 -1.169; H 0.412 -4.775 0.148"}], "run_times": ["a search by a learned potential (OrbMol-v2, with a cheap continuum), with single points by B3LYP-D4 in C-PCM water in PySCF, 3 runs (3 to 27 atoms): 18 to 890 s each on 8 vCPUs (AMD EPYC).", "relaxation of the likeliest forms by B3LYP-D4 in C-PCM water, in PySCF, 3 runs (24 to 29 atoms): 148 to 1,194 s each on 16 vCPUs (AMD EPYC, Intel Xeon).", "a search by a learned potential (OrbMol-v2, with a cheap continuum), with single points and forces by B3LYP-D4 in C-PCM water in PySCF, 2 runs (27 atoms): 679 to 1,023 s each on 8 vCPUs (AMD EPYC).", "relaxation of the likeliest forms by B3LYP-D4 in C-PCM water, in PySCF, 2 runs (3 to 8 atoms): 17 to 44 s each on 4 vCPUs (AMD EPYC).", "vibrations by B3LYP-D4 in C-PCM water, in PySCF, 2 runs (3 to 8 atoms): 5 to 62 s each on 4 vCPUs (AMD EPYC).", "def2-TZVPD single points in PySCF, in four functionals in SMD water, and in ωB97M-V also in C-PCM and a vacuum, 7 runs (3 to 27 atoms): 11 to 1,345 s each on 4 vCPUs (AMD EPYC, Intel Xeon).", "vibrations by B3LYP-D4 in C-PCM water, in PySCF, 5 runs (21 to 27 atoms): 659 to 1,374 s each on 16 vCPUs (AMD EPYC, Intel Xeon).", "relaxation of the likeliest forms by B3LYP-D4 in C-PCM water, in PySCF (21 atoms): 324 s on 8 vCPUs (Intel Xeon).", "a search of outer waters by a learned potential (OrbMol-v2, with a cheap continuum), 6 runs (44 to 65 atoms): 694 to 2,475 s each on 32 vCPUs (AMD EPYC, Intel Xeon).", "relaxation with outer waters by B3LYP-D4 in C-PCM water, in PySCF, 3 runs (60 to 65 atoms): 1,112 to 2,839 s each on 32 vCPUs (AMD EPYC).", "vibrations with outer waters by B3LYP-D4 in C-PCM water, in PySCF, 13 runs (44 to 65 atoms): 1,163 to 3,138 s each on 32 vCPUs (AMD EPYC, Intel Xeon).", "def2-TZVPD single points in PySCF, in three functionals in SMD water, 3 runs (60 to 65 atoms): 1,209 to 2,354 s each on 32 vCPUs (AMD EPYC, Intel Xeon).", "relaxation with outer waters by B3LYP-D4 in C-PCM water, in PySCF, 3 runs (44 atoms): 395 to 571 s each on 16 vCPUs (AMD EPYC).", "def2-TZVPD single points in PySCF, in three functionals in SMD water, 3 runs (44 atoms): 509 to 604 s each on 16 vCPUs (AMD EPYC).", "a search by a learned potential (OrbMol-v2, with a cheap continuum), with single points and forces by B3LYP-D4 in C-PCM water in PySCF (32 atoms): 934 s on 16 vCPUs (Intel Xeon).", "def2-TZVPD single points in PySCF, in four functionals in SMD water, and in ωB97M-V also in C-PCM and a vacuum, 4 runs (26 to 29 atoms): 624 to 908 s each on 8 vCPUs (AMD EPYC).", "vibrations by B3LYP-D4 in C-PCM water, in PySCF, 2 runs (29 atoms): 1,012 to 1,246 s each on 32 vCPUs (AMD EPYC, Intel Xeon)."]}